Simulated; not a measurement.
{"formula": "C3HF6KO4S2", "space_group": "C2/c", "property": "electric field gradients and quadrupole couplings", "method": {"name": "r²SCAN+rVV10", "program": "dft", "known_error": "In our tests on 74 crystals, 83 quadrupole couplings of various elements lay typically 10% from the measured ones, and within 25% four times in five, though small ones can be far off."}, "notes": ["The gradients are for atoms at rest. Vzz is the tensor's principal value of largest size. A coupling is the size of eQVzz/h, for the isotope's tabulated quadrupole moment Q (Stone, IAEA, INDC(NDS)-0833, 2021). A site's number counts its element's sites in the structure's order.", "Our tests had no ²H. Where water or a CH₃, NH₃ or NH₄ group turns, a measured coupling is an average, and can be far smaller.", "The remaining notes are on the crystal's structure and ground state.", "The gap in r²SCAN+rVV10 is typically 20 to 30% too narrow, by our tests."], "caution": "The crystal's structure or ground state is in some doubt; see the notes after the results.", "values": {"sites": {"K": {"Vzz_1e21_V_per_m2": -2.18, "asymmetry": 0.58, "Vzz_axis": "at 20° to its shortest bond (to O)", "isotope": "39K", "quadrupole_coupling_size_MHz": 3.17, "highest_NQR_line_MHz": 1.67}, "H": {"Vzz_1e21_V_per_m2": 2.9, "asymmetry": 0.16, "isotope": "2H", "quadrupole_coupling_size_MHz": 0.201, "highest_NQR_line_MHz": 0.159}, "C1": {"Vzz_1e21_V_per_m2": -4.08, "asymmetry": 0.68}, "C2": {"Vzz_1e21_V_per_m2": -3.6, "asymmetry": 0.05}, "C3": {"Vzz_1e21_V_per_m2": -3.47, "asymmetry": 0.01}, "O1": {"Vzz_1e21_V_per_m2": 11.7, "asymmetry": 0.24, "isotope": "17O", "quadrupole_coupling_size_MHz": 7.27, "highest_NQR_line_MHz": 2.16}, "O2": {"Vzz_1e21_V_per_m2": 12.1, "asymmetry": 0.15, "isotope": "17O", "quadrupole_coupling_size_MHz": 7.48, "highest_NQR_line_MHz": 2.23}, "O3": {"Vzz_1e21_V_per_m2": 11.7, "asymmetry": 0.23, "isotope": "17O", "quadrupole_coupling_size_MHz": 7.24, "highest_NQR_line_MHz": 2.15}, "O4": {"Vzz_1e21_V_per_m2": 12.1, "asymmetry": 0.17, "isotope": "17O", "quadrupole_coupling_size_MHz": 7.46, "highest_NQR_line_MHz": 2.23}, "S1": {"Vzz_1e21_V_per_m2": -2.02, "asymmetry": 0.8, "isotope": "33S", "quadrupole_coupling_size_MHz": 3.39, "highest_NQR_line_MHz": 1.87}, "S2": {"Vzz_1e21_V_per_m2": -2.54, "asymmetry": 0.31, "isotope": "33S", "quadrupole_coupling_size_MHz": 4.26, "highest_NQR_line_MHz": 2.17}, "F1": {"Vzz_1e21_V_per_m2": 27.3, "asymmetry": 0.05}, "F2": {"Vzz_1e21_V_per_m2": 27.3, "asymmetry": 0.04}, "F3": {"Vzz_1e21_V_per_m2": 27.3, "asymmetry": 0.05}, "F4": {"Vzz_1e21_V_per_m2": 27.1, "asymmetry": 0.02}, "F5": {"Vzz_1e21_V_per_m2": 27.4, "asymmetry": 0.04}, "F6": {"Vzz_1e21_V_per_m2": 27.3, "asymmetry": 0.02}}}, "structure": {"cell": {"a": 24.645, "b": 5.104, "c": 15.956, "beta": 118.09}, "sites": [["K", "8f", 0.0309, 0.0026, 0.3934], ["H", "8f", 0.1108, 0.2015, 0.705], ["C", "8f", 0.097, 0.405, 0.694], ["C", "8f", 0.1664, 0.2811, 0.1233], ["C", "8f", 0.1778, 0.4252, 0.3811], ["O", "8f", 0.0502, 0.2375, 0.0622], ["O", "8f", 0.0769, 0.1708, 0.2649], ["O", "8f", 0.0685, 0.3991, 0.8301], ["O", "8f", 0.0906, 0.3432, 0.5328], ["S", "8f", 0.0935, 0.4533, 0.0974], ["S", "8f", 0.0963, 0.4422, 0.2857], ["F", "8f", 0.1618, 0.1945, 0.0409], ["F", "8f", 0.1804, 0.3036, 0.4568], ["F", "8f", 0.1754, 0.0751, 0.1797], ["F", "8f", 0.2123, 0.2954, 0.3515], ["F", "8f", 0.1998, 0.3323, 0.9051], ["F", "8f", 0.2143, 0.4408, 0.1639]], "relaxed_in": "r²SCAN+rVV10", "starting_structure": "a measured one from the Crystallography Open Database"}, "ground_state": {"method": "r²SCAN+rVV10", "program": "dft", "energy_above_hull_meV_per_atom": 313, "magnetic_order": "none"}, "notes_on_the_results": {"notes": ["The remaining notes are on the crystal's structure and ground state.", "The crystal's relaxation moved far from the starting structure.", "Its volume ends 7% smaller than in the measured structure from which it began. The calculation leaves out thermal and zero-point expansion."]}, "run_times": {"this_property": ["r²SCAN+rVV10 single point with electric field gradients (68 atoms, 54 k-points): 36 s on 16 vCPUs (AMD EPYC)."]}}